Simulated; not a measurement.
{"material": "Al0.75Sc0.25N with Mg on 4.17% of the cation sites and Zr on 4.17% of the cation sites, stress-free", "wanted": "its permittivity, stiffness and piezoelectric constants", "series": ["Wurtzites with 2 Mg on cation sites and 2 Zr on cation sites, in a cell of 48 formula units, stress-free: the host changes", "Al0.75Sc0.25N with 2 Mg on cation sites and 2 X on cation sites, in a cell of 48 formula units, stress-free: the element X changes", "Al0.75Sc0.25N with n Mg on cation sites and n Zr on cation sites, in a cell of 48 formula units, stress-free: the number n changes", "Al0.75Sc0.25N with 2 X on cation sites and 2 Zr on cation sites, in a cell of 48 formula units, stress-free: the element X changes"], "method": "Plane-wave PAW DFT in our DFT code, at 0 K, in a neutral periodic cell of 48 formula units, Al32Sc12Zr2Mg2N48, with a smooth cutoff centred at 570 eV (510 in HSE06). Structures were searched with the learned potential PET-MAD, and relaxed on the forces of r²SCAN+rVV10. The cations are in one fixed quasi-random arrangement. The cell's a and c are relaxed, and it keeps its hexagonal shape. Values in r²SCAN, PBEsol, LDA and HSE06 are each relaxed again in that functional, on its own lattice. Gaps are between the last filled and the first empty level on four k-points that include Γ, after a search for lower electronic states. Optical permittivities and Born charges are by perturbation theory, on k-points that our DFT code refines. The ions' harmonic response, the stiffness and the Berry phases are by finite differences on the k-point (¼, ¼, ¼), and in HSE06 on those four points.", "definitions": "Permittivities are relative and at fixed strain, stiffnesses are at fixed field, and piezoelectric constants are the proper ones. All are those of one domain, with no part from moving walls, hopping defects or a change of phase. Axis 3 is c, from a cation to the anion that it bonds along c, and the tensors are averaged about it. d33f = e33/C33 and e31f = e31 − e33·C13/C33 are a clamped film's, kt² = e33²/(e33² + ε₀·ε33·C33), and the sound speed is the longitudinal one at open circuit. The effective polar frequency is that at which one vibration with all the Born charges' strength would give the ions' part of the permittivity. The shifts are means along axis 3, for a field or a strain along it, and linearity is tested only there. Coordinations are Hoppe's effective ones.", "known_errors": ["Mean errors of r²SCAN+rVV10 against measurements at room temperature, with marks that were set beforehand: undoped wurtzites' stiffness, 5% on 15 values (mark 10%); undoped wurtzites' piezoelectric constants, 17% on 6 values (mark 20%); undoped wurtzites' static permittivity, 8% on 5 values (mark 15%); AlScN's stiffness, 5% on 14 values (mark 10%) and 8% on 6 changes with doping (mark 50%); AlScN's piezoelectric constants e, 10% on 11 values (mark 20%) and 22% on 2 changes with doping (mark 50%); AlScN's piezoelectric constants d, 13% on 7 values (mark 30%); d33 in wurtzite alloys other than AlScN, 57% on 4 values (mark 30%), which misses; their gain in d33, 37% on 6 changes with doping (mark 50%); AlN alloys' coupling, 36% on 7 values (mark 30%) and 65% on 2 changes with doping (mark 50%), which misses; AlN alloys' sound speed, 6% on 5 values (mark 7%) and 20% on 3 changes with doping (mark 50%); AlN alloys' static permittivity, 19% on 8 values (mark 20%); wurtzites' optical permittivity, 12% on 11 values (mark 10%) and 37% on 5 changes with doping (mark 50%), which misses.", "For AlN and its alloys alone, the sizes were off by these amounts: static permittivity −35 to +15% (9 values); constants e −13 to +24% (14 values); constants d −22 to +28% (9 values); coupling −4 to +94% (7 values); stiffness −16 to +14% (19 values); optical permittivity −6 to −3% (3 values).", "Most alloys' measured values are films' or resonators', and laboratories differ by up to about half, so that error may not all be the method's. Strained films, GaN's piezoelectric constants and hosts other than AlN, GaN and ZnO weren't checked against measurements.", "Against denser k-meshes, in three alloys, the semilocal permittivities, stiffnesses and e33 moved by 0.2% at most, and the shears' e by under 2%.", "In 8 polar cells VASP, along our DFT code's patterns of shifts, differed on average by 12.6% in the ions' part of ε33, 1.2% in e33 and 0.3% in C33.", "In 12 nitride alloys, the standard deviation between two or three quasi-random arrangements was 0 to 8% in e33, 1 to 12% in d33f and 0 to 5% in ε33."], "phases": {"wurtzite": {"static_permittivity_33": {"r²SCAN+rVV10": 12.85, "r²SCAN": 12.85, "PBEsol": 13.83, "LDA": 13.63, "HSE06": 12.74}, "static_permittivity_11": {"r²SCAN+rVV10": 9.42, "r²SCAN": 9.46, "PBEsol": 9.97, "LDA": 9.78, "HSE06": 9.24}, "optical_permittivity_33": {"r²SCAN+rVV10": 5.2, "r²SCAN": 5.17, "PBEsol": 5.7, "LDA": 5.64, "HSE06": 4.95}, "optical_permittivity_11": {"r²SCAN+rVV10": 4.96, "r²SCAN": 4.94, "PBEsol": 5.39, "LDA": 5.34, "HSE06": 4.73}, "e33_C_per_m2": {"r²SCAN+rVV10": 2.41, "r²SCAN": 2.32, "PBEsol": 2.57, "LDA": 2.72, "HSE06": 2.43}, "e31_C_per_m2": {"r²SCAN+rVV10": -0.73, "r²SCAN": -0.69, "PBEsol": -0.75, "LDA": -0.8, "HSE06": -0.71}, "e15_C_per_m2": {"r²SCAN+rVV10": -0.29, "r²SCAN": -0.27, "PBEsol": -0.29, "LDA": -0.3, "HSE06": -0.28}, "d33_pm_per_V": {"r²SCAN+rVV10": 18.9, "r²SCAN": 17.5, "PBEsol": 24.7, "LDA": 26.7, "HSE06": 19.2}, "d31_pm_per_V": {"r²SCAN+rVV10": -7.0, "r²SCAN": -6.4, "PBEsol": -9.0, "LDA": -9.7, "HSE06": -7.0}, "d15_pm_per_V": {"r²SCAN+rVV10": -2.9, "r²SCAN": -2.7, "PBEsol": -3.1, "LDA": -3.1, "HSE06": -2.7}, "d33f_pm_per_V": {"r²SCAN+rVV10": 10.76, "r²SCAN": 10.22, "PBEsol": 12.96, "LDA": 13.45, "HSE06": 10.95}, "e31f_C_per_m2": {"r²SCAN+rVV10": -2.14, "r²SCAN": -2.0, "PBEsol": -2.43, "LDA": -2.66, "HSE06": -2.14}, "thickness_coupling_kt2_percent": {"r²SCAN+rVV10": 18.6, "r²SCAN": 17.2, "PBEsol": 21.4, "LDA": 23.3, "HSE06": 19.1}, "C33_GPa": {"r²SCAN+rVV10": 224, "r²SCAN": 227, "PBEsol": 199, "LDA": 202, "HSE06": 222}, "C11_GPa": {"r²SCAN+rVV10": 312, "r²SCAN": 311, "PBEsol": 294, "LDA": 308, "HSE06": 314}, "C12_GPa": {"r²SCAN+rVV10": 147, "r²SCAN": 143, "PBEsol": 144, "LDA": 154, "HSE06": 146}, "C13_GPa": {"r²SCAN+rVV10": 131, "r²SCAN": 128, "PBEsol": 129, "LDA": 138, "HSE06": 131}, "C44_GPa": {"r²SCAN+rVV10": 100, "r²SCAN": 100, "PBEsol": 94, "LDA": 98, "HSE06": 102}, "sound_speed_along_c_km_per_s": {"r²SCAN+rVV10": 8.9, "r²SCAN": 8.91, "PBEsol": 8.54, "LDA": 8.61, "HSE06": 8.89}, "gap_eV": {"r²SCAN+rVV10": 3.35, "r²SCAN": 3.37, "PBEsol": 2.94, "LDA": 2.92, "HSE06": 4.22}, "lattice_constants_A": {"r²SCAN+rVV10": [3.256, 5.006], "r²SCAN": [3.259, 5.022], "PBEsol": [3.263, 4.99], "LDA": [3.24, 4.938], "HSE06": [3.258, 5.003]}, "what_explains_them_in_r²SCAN+rVV10": {"c_over_a": 1.537, "mean_u": 0.3937, "least_and_most_buckling_of_a_column_A": [0.32, 0.63], "volume_per_cation_site_A3": 22.98, "density_g_per_cm3": 3.471, "by_element": {"Al": {"coordination": 4.0, "bond_A": 1.904, "bader_charge_e": 2.49, "born_charge_11_33_e": [2.62, 2.75], "shift_against_N_pm_per_MV_per_cm": 0.26, "shift_against_N_pm_per_percent_of_strain": 1.04}, "Zr": {"coordination": 4.0, "bond_A": 2.057, "bader_charge_e": 2.28, "born_charge_11_33_e": [3.89, 4.21], "shift_against_N_pm_per_MV_per_cm": 0.38, "shift_against_N_pm_per_percent_of_strain": 1.73}, "Sc": {"coordination": 4.0, "bond_A": 2.079, "bader_charge_e": 1.89, "born_charge_11_33_e": [3.0, 3.28], "shift_against_N_pm_per_MV_per_cm": 0.47, "shift_against_N_pm_per_percent_of_strain": 2.29}, "Mg": {"coordination": 4.0, "bond_A": 2.065, "bader_charge_e": 1.69, "born_charge_11_33_e": [1.86, 1.93], "shift_against_N_pm_per_MV_per_cm": 0.31, "shift_against_N_pm_per_percent_of_strain": 1.58}, "N": {"coordination": 3.8, "bond_A": 1.944, "bader_charge_e": -2.3, "born_charge_11_33_e": [-2.74, -2.91]}}, "largest_shear_stress_that_the_held_shape_leaves_GPa": 0.4, "effective_polar_frequency_11_33_per_cm": [611, 495], "ions'_part_of_the_permittivity_33": {"linear": 7.66, "between fields of ±1 MV/cm": 7.64}, "with_the_ions_clamped": {"e33_C_per_m2": -0.5, "C33_GPa": 372}, "ions'_part_of_e33_C_per_m2": {"linear": 2.91, "between strains of ±0.5%": 2.91}}}}, "changes": {"from": "AlN with Sc on 25% of the cation sites, stress-free", "the wurtzite phase's static permittivity along c": {"r²SCAN+rVV10": 0.88, "r²SCAN": 0.87, "PBEsol": 1.03, "LDA": 1.05, "HSE06": 0.88, "methods_agree_on_the_sign": "yes"}, "the wurtzite phase's e33, in C/m²": {"r²SCAN+rVV10": 0.16, "r²SCAN": 0.15, "PBEsol": 0.21, "LDA": 0.23, "HSE06": 0.16, "methods_agree_on_the_sign": "yes"}, "the wurtzite phase's d33 with its plane clamped, in pm/V": {"r²SCAN+rVV10": 1.7, "r²SCAN": 1.56, "PBEsol": 2.41, "LDA": 2.61, "HSE06": 1.75, "methods_agree_on_the_sign": "yes"}, "the wurtzite phase's thickness coupling kt², in %": {"r²SCAN+rVV10": 2.5, "r²SCAN": 2.2, "PBEsol": 3.4, "LDA": 3.8, "HSE06": 2.5, "methods_agree_on_the_sign": "yes"}, "the wurtzite phase's C33, in GPa": {"r²SCAN+rVV10": -24, "r²SCAN": -24, "PBEsol": -25, "LDA": -28, "HSE06": -24, "methods_agree_on_the_sign": "yes"}}, "r²SCAN+rVV10_structure_of_the_wurtzite_phase": {"cell_A": [[9.768, 0.0, 0.0], [0.0, 11.28, 0.0], [0.0, 0.0, 10.013]], "fractional_positions": {"Al": "0.9997 0.0018 0.0022; 0.1622 0.2474 0.0092; 0.9988 0.1611 0.2516; 0.1606 0.4096 0.2515; 0.9934 0.9989 0.5015; 0.1545 0.2486 0.4964; 0.9954 0.1568 0.7545; 0.9981 0.4990 0.0093; 0.1568 0.9200 0.2570; 0.9958 0.5045 0.4961; 0.1553 0.7535 0.5073; 0.9897 0.6740 0.7499; 0.1598 0.9196 0.7480; 0.3323 0.1726 0.2638; 0.5051 0.4087 0.2593; 0.5102 0.2477 0.5004; 0.3355 0.4970 0.0167; 0.5030 0.7526 0.9985; 0.5082 0.9224 0.2573; 0.5108 0.7540 0.5038; 0.5036 0.9151 0.7465; 0.8393 0.2435 0.0040; 0.6685 0.1610 0.2569; 0.6742 0.9970 0.5037; 0.8345 0.2416 0.5002; 0.6738 0.1577 0.7487; 0.8350 0.7527 0.0004; 0.8357 0.9200 0.2529; 0.6710 0.5057 0.4999; 0.8348 0.7516 0.5028; 0.6730 0.6801 0.7566; 0.8390 0.9156 0.7492", "Zr": "0.1638 0.4157 0.7529; 0.8326 0.4125 0.7425", "Sc": "0.1570 0.7516 0.9894; 0.3285 0.9993 0.0090; 0.5021 0.2513 0.0006; 0.3325 0.9936 0.4806; 0.3318 0.1596 0.7348; 0.5022 0.4179 0.7415; 0.3320 0.6776 0.2420; 0.3308 0.5003 0.4747; 0.3376 0.6746 0.7419; 0.6731 0.9939 0.9933; 0.8332 0.4107 0.2504; 0.6692 0.6725 0.2410", "Mg": "0.0006 0.6725 0.2514; 0.6650 0.5050 0.9978", "N": "0.9996 0.0026 0.1933; 0.1643 0.2449 0.2002; 0.9967 0.1617 0.4414; 0.1459 0.4094 0.4440; 0.9980 0.0002 0.6909; 0.1454 0.2441 0.6865; 0.0015 0.1658 0.9454; 0.1671 0.4164 0.9610; 0.0096 0.4961 0.1940; 0.1658 0.7686 0.1902; 0.9974 0.6666 0.4579; 0.1453 0.9116 0.4451; 0.9995 0.5136 0.6890; 0.1502 0.7573 0.7030; 0.9815 0.6540 0.9385; 0.1551 0.9277 0.9350; 0.3324 0.0052 0.2293; 0.5016 0.2446 0.2127; 0.3313 0.1830 0.4571; 0.5175 0.4110 0.4533; 0.3326 0.9819 0.6922; 0.5181 0.2400 0.6909; 0.3201 0.1726 0.9437; 0.4862 0.4217 0.9441; 0.3336 0.4846 0.2151; 0.5002 0.7708 0.1858; 0.3329 0.6871 0.4600; 0.5206 0.9122 0.4448; 0.3278 0.5001 0.6821; 0.5175 0.7575 0.6914; 0.3425 0.6584 0.9594; 0.4948 0.9095 0.9340; 0.6687 0.0022 0.2021; 0.8332 0.2328 0.1936; 0.6710 0.1615 0.4473; 0.8329 0.4126 0.4685; 0.6712 0.9961 0.6980; 0.8358 0.2323 0.6891; 0.6821 0.1700 0.9357; 0.8472 0.4057 0.9493; 0.6561 0.4930 0.2022; 0.8366 0.7668 0.1862; 0.6707 0.6678 0.4512; 0.8343 0.9163 0.4455; 0.6714 0.5193 0.6942; 0.8332 0.7560 0.6932; 0.6688 0.6826 0.9456; 0.8521 0.9116 0.9368"}}, "run_times": ["one phase's search with PET-MAD, and its r²SCAN+rVV10 relaxations in our DFT code, 2 runs (96 atoms): 223 to 267 s each on 8 vCPUs (Intel Xeon).", "r²SCAN+rVV10 relaxations and responses to fields and strains, for 1 phase, in our DFT code (96 atoms): 636 s on 16 vCPUs (AMD EPYC).", "the phases relaxed again in r²SCAN, in our DFT code, with steps from PET-MAD (96 atoms): 40 s on 8 vCPUs (Intel Xeon).", "r²SCAN relaxations and responses to fields and strains, for 1 phase, in our DFT code (96 atoms): 776 s on 16 vCPUs (AMD EPYC).", "the phases relaxed again in PBEsol, in our DFT code, with steps from PET-MAD (96 atoms): 30 s on 8 vCPUs (Intel Xeon).", "PBEsol relaxations and responses to fields and strains, for 1 phase, in our DFT code (96 atoms): 393 s on 16 vCPUs (AMD EPYC).", "the phases relaxed again in LDA, in our DFT code, with steps from PET-MAD (96 atoms): 50 s on 8 vCPUs (Intel Xeon).", "LDA relaxations and responses to fields and strains, for 1 phase, in our DFT code (96 atoms): 327 s on 16 vCPUs (Intel Xeon).", "HSE06 relaxations and responses to fields and strains, for 1 phase, in our DFT code (96 atoms): 8,595 s on 16 vCPUs (Intel Xeon)."]}